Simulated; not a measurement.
{"kind": "a ferroelectric domain wall in a random alloy", "material": "Al₀.₇₅₀Sc₀.₂₅₀N", "phase": "wurtzite (P6₃mc), whose non-polar parent has flat hexagonal layers. That phase is assumed, and needn't be the stable one, nor switch in practice", "condition": "on its own relaxed lattice", "wall": "180° wall on (10-10), the zigzag inversion boundary IDB*", "method": "Plane-wave PAW DFT at 0 K, with no applied field and no zero-point energy, in the DFT code, whose builds are named with the runs below. The main method is r²SCAN+rVV10, on whose forces the structures were relaxed. The periodic cell has 216 sites and two walls, and is 25 Å long. It holds one random arrangement (number 2), with the guests spread evenly over the planes, and its lattice is the single domain's, relaxed in the host's shape. The wall's energy is the mean of four walls, from two cells in which the domains have changed places, so that the alloy's local preference for either domain cancels. One wall was then put at four places, 2.8 Å apart, which climbing elastic bands join, with the wall held flat, so that all the rows of atoms in one plane reverse together. A wall that moves row by row meets lower barriers. The learned potential PET-MAD proposed starts and steps. It relaxed 6 shaken copies of each single domain, 11 of each place of the wall and several starting paths for each band, and DFT tried the lowest. A copy of a single domain in which a row had reversed wasn't counted, though in a rich alloy one can be lower. The values in r²SCAN, PBEsol, LDA and HSE06 are single points on the main method's structures, stretched as each one's lattice of the pure host is, which tend to agree better than separate relaxations would. In a rich alloy the pure host's stretch leaves the other methods under stress. The DFT code's energies are on a shifted 2×2×1 k-mesh, at a cutoff of 540 eV (510 in HSE06). Its search for lower electronic states was on for each of those points, which were closed shells, without spin.", "numerical_checks": "One arrangement in a small cell is only a sample. Along one series of AlScN the wall's energy strayed from a smooth trend by up to about 20%. Barriers hold only for the cell that is named, since in AlN eight lone defects' effects on one changed by 100% of their mean size, on average, in a cell of twice the area.", "series": ["The 180° wall on (10-10), the zigzag inversion boundary IDB*, in AlN alloyed with Sc, in arrangement 2, changing the share of its Al that is replaced", "The 180° wall on (10-10), the zigzag inversion boundary IDB*, in AlN with about 25% of its Al replaced, in arrangement 2, changing the guests"], "lab_check": "No measured barrier or binding energy was found, nor any directly measured wall energy, so those are unchecked. The main method met five of six marks on walls' structure and gap, which were set beforehand. At GaN's (10-10) wall one domain's Ga layers lie 7.5 pm along c from the other's N layers, against a measured 8 ± 1 (7% less), and the wall expands by 4.7 pm, against 0 ± 4, which is the miss (1.7% of the planes' spacing; Labat et al., doi:10.1021/acsnano.5b03857). That plane is lower than (11-20), as is seen. The gap there is unchanged within 0.4%, where luminescence suggests a fall of 0.55% (arXiv:1607.04036). That met its mark only barely, so small changes of a gap shouldn't be trusted. In GaN with 31% Sc, the steps between facing columns are 2% larger for the metals, and 15% smaller for N, than those imaged in a film that its authors modelled at that share (arXiv:2312.08645).", "wall_energy_mJ_per_m2": {"r²SCAN+rVV10": 160, "r²SCAN": 152, "PBEsol": 152, "LDA": 161, "HSE06": 149}, "mean_barrier_of_the_three_steps_in_both_directions_mJ_per_m2": {"r²SCAN+rVV10": 357, "r²SCAN": 358, "PBEsol": 321, "LDA": 336, "HSE06": 352}, "agreement": "The methods agree on the sign of the wall's energy, and span 7% of the largest value. The methods agree on the sign of the mean barrier to one step of the wall, and span 10% of the largest value.", "frame": "The wall lies in the xy plane, with the domain A above it and B below, and a step moves it upwards, so that B grows. From the non-polar parent, A's cations are shifted against its anions towards +x, and B's towards −x, and at a 90° wall both towards +z as well. A row is a line of atoms along x.", "steps": [{"band": 1, "cations_in_the_rows_that_reverse": {"Sc": 3, "Al": 9}, "barrier_upwards_and_downwards_eV": {"r²SCAN+rVV10": [2.036, 2.197], "r²SCAN": [2.053, 2.21], "PBEsol": [1.849, 1.984], "LDA": [1.897, 2.036], "HSE06": [2.02, 2.178]}}, {"band": 2, "cations_in_the_rows_that_reverse": {"Al": 9, "Sc": 3}, "barrier_upwards_and_downwards_eV": {"r²SCAN+rVV10": [1.929, 2.012], "r²SCAN": [1.938, 2.021], "PBEsol": [1.754, 1.821], "LDA": [1.811, 1.881], "HSE06": [1.898, 1.98]}}, {"band": 3, "cations_in_the_rows_that_reverse": {"Sc": 3, "Al": 9}, "barrier_upwards_and_downwards_eV": {"r²SCAN+rVV10": [2.316, 2.43], "r²SCAN": [2.316, 2.432], "PBEsol": [2.088, 2.171], "LDA": [2.163, 2.245], "HSE06": [2.266, 2.376]}}], "in_r²SCAN+rVV10": {"lattice_Å": {"a": 3.221, "c": 5.0}, "shift_between_the_domains_as_a_share_of_the_pure_host's": 0.929, "wall's_area_in_the_cell_Å2": 96.6, "pure_host's_wall_energy_mJ_per_m2": 257, "bonds_and_charges": {"about": "An ion's neighbours are the counter-ions within 1.27 times the mean of its three shortest bonds.", "in_a_single_domain": {"Al": {"ions_by_number_of_neighbours": {"4": 81}, "shortest_mean_longest_bond_Å": [1.844, 1.905, 1.991], "least_and_most_Bader_charge": [2.49, 2.5]}, "N": {"least_and_most_Bader_charge": [-2.5, -2.16]}, "Sc": {"ions_by_number_of_neighbours": {"4": 27}, "shortest_mean_longest_bond_Å": [2.011, 2.069, 2.177], "least_and_most_Bader_charge": [1.86, 1.91]}}, "within_2.9_Å_of_the_walls": {"Al": {"ions_by_number_of_neighbours": {"4": 36}, "shortest_mean_longest_bond_Å": [1.824, 1.902, 2.003], "least_and_most_Bader_charge": [2.49, 2.5]}, "N": {"least_and_most_Bader_charge": [-2.5, -2.15]}, "Sc": {"ions_by_number_of_neighbours": {"4": 12}, "shortest_mean_longest_bond_Å": [1.999, 2.07, 2.239], "least_and_most_Bader_charge": [1.87, 1.92]}}}}, "gap_on_the_k-mesh,_which_misses_Γ,_in_a_single_domain_and_with_the_walls_eV": {"r²SCAN+rVV10": [4.2, 4.13], "HSE06": [5.15, 5.06]}, "structure_in_r²SCAN+rVV10": {"about": "The atoms within 2.9 Å of the plane where the domains were joined, in Å.", "cell": [[10.0, 0.0, 0.0], [0.0, 9.664, 0.0], [0.037, 1.634, 25.159]], "atoms": ["Sc -0.212 6.348 -1.928", "N 2.663 6.459 -1.881", "Al -0.307 0.032 -1.965", "N 2.711 0.029 -1.889", "Al -0.336 3.244 -1.832", "N 2.788 3.206 -1.757", "Al 4.637 6.478 -1.896", "N 7.726 6.307 -2.010", "Al 4.657 -0.028 -1.795", "N 7.840 0.017 -2.066", "Al 4.678 3.231 -1.848", "N 7.812 3.369 -1.758", "Al 2.107 8.095 -1.040", "N 0.124 8.150 -0.994", "Al 2.134 1.635 -0.976", "N 0.155 1.615 -1.018", "Al 2.238 4.797 -0.934", "N 0.343 4.681 -0.872", "Sc 7.334 8.027 -1.001", "N 5.178 8.021 -0.921", "Sc 7.345 1.618 -0.912", "N 5.214 1.620 -0.952", "Al 7.133 4.877 -0.970", "N 5.205 4.871 -1.079", "Al 0.239 8.079 0.901", "N 2.128 8.088 0.797", "Al 0.253 1.677 0.921", "N 2.142 1.768 0.891", "Al 0.368 4.783 0.994", "N 2.370 4.763 0.948", "Al 5.381 8.069 0.968", "N 7.321 8.052 1.087", "Al 5.349 1.626 0.974", "N 7.267 1.643 1.172", "Sc 5.162 4.872 0.981", "N 7.304 4.891 0.940", "Sc 2.761 9.720 1.782", "N -0.248 9.705 1.737", "Al 2.811 3.202 1.877", "N -0.261 3.244 1.910", "Sc 2.708 6.516 1.921", "N -0.178 6.420 1.862", "Al 7.841 9.663 1.916", "N 4.805 9.673 1.683", "Al 7.825 3.308 1.890", "N 4.688 3.099 1.925", "Al 7.854 6.435 1.914", "N 4.780 6.633 2.007"]}, "run_times": ["r²SCAN+rVV10 relaxation of the unit cell, with starts or steps proposed by the learned potential PET-MAD, and its Berry phases (4 atoms): 26 s on 8 vCPUs (AMD EPYC).", "r²SCAN+rVV10 relaxations and elastic bands of a clean wall in the DFT code, with starts or steps proposed by the learned potential PET-MAD (36 atoms): 259 s on 8 vCPUs (AMD EPYC).", "r²SCAN+rVV10 single points, with a search for lower electronic states (36 atoms): 39 s on 8 vCPUs (AMD EPYC).", "r²SCAN+rVV10 relaxations of the alloy's two single domains, in the DFT code, with starts or steps proposed by the learned potential PET-MAD (216 atoms): 251 s on 16 vCPUs (AMD EPYC).", "r²SCAN+rVV10 relaxations of the alloy with the wall at one place, in the DFT code, with starts or steps proposed by the learned potential PET-MAD, 5 runs (216 atoms): 179 to 211 s each on 16 vCPUs (AMD EPYC).", "r²SCAN+rVV10 elastic bands of one step of the wall, in the DFT code, with starts or steps proposed by the learned potential PET-MAD, 3 runs (216 atoms): 942 to 1,403 s each on 16 vCPUs (AMD EPYC, Intel Xeon).", "r²SCAN+rVV10 single points, with a search for lower electronic states (216 atoms): 1,244 s on 16 vCPUs (AMD EPYC).", "r²SCAN relaxation of the unit cell, with starts or steps proposed by the learned potential PET-MAD, and its Berry phases (4 atoms): 22 s on 8 vCPUs (AMD EPYC).", "r²SCAN single points, with a search for lower electronic states (216 atoms): 916 s on 16 vCPUs (AMD EPYC).", "PBEsol relaxation of the unit cell, with starts or steps proposed by the learned potential PET-MAD, and its Berry phases (4 atoms): 20 s on 8 vCPUs (AMD EPYC).", "PBEsol single points, with a search for lower electronic states (216 atoms): 216 s on 16 vCPUs (AMD EPYC).", "LDA relaxation of the unit cell, with starts or steps proposed by the learned potential PET-MAD, and its Berry phases (4 atoms): 17 s on 8 vCPUs (AMD EPYC).", "LDA single points, with a search for lower electronic states (216 atoms): 206 s on 16 vCPUs (AMD EPYC).", "HSE06 relaxation of the unit cell, with starts or steps proposed by the learned potential PET-MAD (4 atoms): 19 s on 8 vCPUs (AMD EPYC).", "HSE06 single points, with a search for lower electronic states (216 atoms): 136 s on one H200."]}